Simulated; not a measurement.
{"conductor": "CoSi2 (fluorite)", "boundary": "Σ11 (113)[1-10] symmetric tilt boundary", "disorientation_deg": 50.5, "guest": "Al in place of Co", "series": ["The resistance that guests add to the Σ11 (113)[1-10] symmetric tilt boundary of CoSi2 (fluorite)", "The resistance that Al adds to conductors' grain boundaries"], "method": "Landauer transmission at zero bias between two semi-infinite perfect crystals, from plane-wave PAW DFT in our DFT code, in r²SCAN, PBEsol and LAK (the meta-GGA of Lebeda, Aschebrock and Kümmel), all on one structure. The junction's potential comes from a slab of 181 atoms, with about 15 Å or more of each crystal, k-points that span 38 Å or more, a Gaussian smearing of 0.1 eV and no search for lower electronic states. Each crystal's potential comes from a bulk run of its own. The plane waves fade out smoothly around 510 eV in r²SCAN, 390 eV in PBEsol and 570 eV in LAK. The conductance per area, G, is averaged over the electrons' energies at 300 K, with the atoms at rest, and is summed over 394 inequivalent k-points in r²SCAN, which the program refined. With G₁ and G₂ the perfect crystals' ballistic conductances, the specific resistance is 1/G − (1/G₁ + 1/G₂)/2, a formula that takes the arriving electrons' directions to be randomised. 1 fΩ m² is 10⁻¹⁵ Ω m². Those sizes and methods are of the cell with 2.13 guests per nm². The clean boundary has the same cutoffs, in its own repeat.", "structure_found_by": "The clean boundary is flat, ordered and at 0 K. 2,272 trials on interatomic potentials, ranked by the learned potential PET-MAD, proposed its forms, at the crystal's own composition. r²SCAN relaxed the best in a periodic bicrystal, whose boundaries are about 12 Å apart, and this is the lowest that ended soundly, or the simplest that ties with it. It was then set between two perfect crystals at r²SCAN's lattice, which were held at the offset of that bicrystal's grains, and r²SCAN relaxed the 18 Å between them again, in a slab with about 7 Å or more of each. At 1.07 guests per nm², a learned potential proposed the guest's sites, r²SCAN relaxed 9 of them, and the lowest sound one was taken. Each denser cell starts from that site in a smaller repeat, with no new search, so it needn't be the lowest form at its coverage, and whether it would form wasn't calculated. Every cell was relaxed as a bicrystal with guests at one of its two boundaries, whose grains could part and slide, and then between perfect crystals as the clean one was. The guests are an ordered array, and not a random one. The dilute guest had no moment over 0.1 μB, so no cell has spin.", "tests": "On 15 ordered grain boundaries in 11 conductors, 25 Å of each crystal in the slab changed the resistance by at most 0.5%. Relaxing a region about 10 Å thicker around each of those boundaries changed its resistance by at most 2%. As a second code, SIESTA with TBtrans repeated 200 of our smaller ordered boundaries in PBEsol, on the same structures and by the same formula. Of those, 95 had a guest, and 183 were drawn at random. It gave no result on 2 more. Our DFT code's whole resistance differed from SIESTA's by a median 1.3%, and by at most 20%. In seven null tests, in which the guest was the host's own atom in a shaken supercell, the resistance came within 1.5% of the clean boundary's, and our margin for a real change is twice that. Without the refined run, what the guests add in the main method moved by a median 0.2% of the clean boundary's resistance, and by at most 3%, in 51 cells of 19 cases. A null test at copper's coherent twin was then 3.6% off, so without that run the margin is 7% at a boundary that reflects under a tenth.", "lab_check": "We found no usable measurement of what a known amount of an impurity adds to a boundary's resistance. On elemental metals' clean boundaries this method missed its lab check, as in earlier studies, since real polycrystals resisted up to several times as much.", "the_dilute_site": {"about": "In r²SCAN, PBEsol and RPBE, on r²SCAN's structures, scaled to each method's lattice, at a fixed length and at 0 K. A negative energy favours the boundary over the guest's lowest such site in the bulk. In 20 tests, twice the area moved such an energy by about 0.04 eV on average (3 to 6% of the mean size), and by 0.2 eV at most. The lab check above isn't of these energies.", "sort": "in place of Co", "distance_from_the_boundary's_plane_A": 0.05, "segregation_energy_eV": {"r²SCAN": -0.89, "PBEsol": -0.92, "RPBE": -0.83}}, "by_coverage": [{"guests_per_nm2": 1.07, "guests'_spacing_along_their_rows_and_between_those_A": [8.4, 11.1], "doubts": ["Some of these results are doubtful; see the notes after them."], "results": {"r²SCAN": {"specific_resistance_fOhm_m2": 2.33, "conductance_per_fOhm_m2": 0.2792, "perfect_crystal's_ballistic_conductance_per_fOhm_m2": 0.801, "percent_of_channels_reflected": 65.2, "program's_estimate_of_the_k_sum's_error_in_the_conductance_percent": 0.5}, "PBEsol": {"specific_resistance_fOhm_m2": 2.18, "conductance_per_fOhm_m2": 0.2925, "perfect_crystal's_ballistic_conductance_per_fOhm_m2": 0.811, "percent_of_channels_reflected": 63.9, "program's_estimate_of_the_k_sum's_error_in_the_conductance_percent": 0.6}, "LAK": {"specific_resistance_fOhm_m2": 2.47, "conductance_per_fOhm_m2": 0.2681, "perfect_crystal's_ballistic_conductance_per_fOhm_m2": 0.794, "percent_of_channels_reflected": 66.2, "program's_estimate_of_the_k_sum's_error_in_the_conductance_percent": 0.5}}, "clean_boundary's_specific_resistance_fOhm_m2": {"r²SCAN": 1.99, "PBEsol": 1.87, "LAK": 2.06}, "added_resistance_fOhm_m2": {"r²SCAN": 0.35, "PBEsol": 0.31, "LAK": 0.41}, "added_as_percent_of_the_clean": {"r²SCAN": 18, "PBEsol": 17, "LAK": 20}, "agreement": "All 3 methods with a value have it raise the resistance, by 17% to 20%.", "in_r²SCAN": {"guest's_neighbours_within_1.25_times_its_shortest_bonds_A": {"Co": [2.5], "Si": [2.51, 2.57, 2.6, 2.61, 2.68, 2.68, 2.69, 2.78, 2.79]}, "widening_over_the_clean_boundary_A": 0.08, "grains'_slide_from_the_start_A": 0.01, "largest_change_in_a_distance_under_3.5_A_from_the_start_A": 0.02, "guest's_Bader_charge_e": "left out, as the program doubted its basins"}, "notes_on_the_results": {"doubts": ["In r²SCAN and PBEsol and LAK this cell or the clean one lacks the second, refined self-consistent run, so their difference is less sure."]}}, {"guests_per_nm2": 2.13, "guests'_spacing_along_their_rows_and_between_those_A": [6.5, 7.2], "doubts": ["Some of these results are doubtful; see the notes after them."], "results": {"r²SCAN": {"specific_resistance_fOhm_m2": 2.31, "conductance_per_fOhm_m2": 0.2814, "perfect_crystal's_ballistic_conductance_per_fOhm_m2": 0.802, "percent_of_channels_reflected": 64.9, "program's_estimate_of_the_k_sum's_error_in_the_conductance_percent": 0.6}, "PBEsol": {"specific_resistance_fOhm_m2": 2.19, "conductance_per_fOhm_m2": 0.2924, "perfect_crystal's_ballistic_conductance_per_fOhm_m2": 0.81, "percent_of_channels_reflected": 63.9, "program's_estimate_of_the_k_sum's_error_in_the_conductance_percent": 0.5}, "LAK": {"specific_resistance_fOhm_m2": 2.43, "conductance_per_fOhm_m2": 0.2713, "perfect_crystal's_ballistic_conductance_per_fOhm_m2": 0.796, "percent_of_channels_reflected": 65.9, "program's_estimate_of_the_k_sum's_error_in_the_conductance_percent": 0.6}}, "clean_boundary's_specific_resistance_fOhm_m2": {"r²SCAN": 1.99, "PBEsol": 1.87, "LAK": 2.06}, "added_resistance_fOhm_m2": {"r²SCAN": 0.32, "PBEsol": 0.31, "LAK": 0.37}, "added_as_percent_of_the_clean": {"r²SCAN": 16, "PBEsol": 17, "LAK": 18}, "agreement": "All 3 methods with a value have it raise the resistance, by 16% to 18%.", "in_r²SCAN": {"guest's_neighbours_within_1.25_times_its_shortest_bonds_A": {"Si": [2.48, 2.54, 2.59, 2.63, 2.68, 2.68, 2.71, 2.8, 2.8], "Co": [2.52]}, "widening_over_the_clean_boundary_A": 0.17, "grains'_slide_from_the_start_A": 0.03, "largest_change_in_a_distance_under_3.5_A_from_the_start_A": 0.15, "guest's_Bader_charge_e": "left out, as the program doubted its basins"}, "notes_on_the_results": {"doubts": ["In r²SCAN and PBEsol and LAK this cell or the clean one lacks the second, refined self-consistent run, so their difference is less sure."]}}], "the_boundary": {"about": "In r²SCAN, for the clean boundary in the periodic bicrystal. A bond joins unlike atoms within 2.88 Å. An atom is disturbed if its neighbours lie, as a root mean square, over a tenth of the shortest bond from their places in either grain.", "lattice_constants_A": [5.316, 5.316, 5.316], "energy_J_m2": 1.024, "excess_volume_A3_per_A2": 0.06, "repeat's_area_A2": 46.9, "the_boundary's_plane_is": "no mirror or glide plane", "disturbed_atoms_per_nm2": 44.8, "net_bonds_missing_per_nm2": -2.1, "shortest_distances_A": {"bicrystal": {"Co–Co": 2.54, "Co–Si": 2.19, "Si–Si": 2.24}, "bulk": {"Co–Co": 3.76, "Co–Si": 2.3, "Si–Si": 2.66}}}, "structure_at_2.13_guests_per_nm2": {"guest's_place_among_the_atoms_between_counted_from_0": 34, "repeat_in_the_plane_A": [[7.5173, 0.0, 0.0], [1.8793, 6.233, 0.0]], "lower_crystal": {"fills_the_heights_below_A": 2.793, "vectors_A": [[-3.7587, 0.0, 0.0], [1.8793, -6.233, 0.0], [1.8793, -2.8332, 1.6027]], "atoms_A": [["Co", 1.878, 0.633, 0.389], ["Si", 1.878, 1.767, 2.392], ["Si", 1.878, 4.033, 6.399]]}, "atoms_between_A": [["Si", 3.756, 3.464, 3.197], ["Si", 7.516, 3.463, 3.194], ["Co", 7.514, 1.193, 3.592], ["Co", 3.76, 1.195, 3.593], ["Si", 5.635, 5.163, 3.998], ["Si", 1.876, 5.162, 3.996], ["Si", 5.637, 0.631, 4.793], ["Si", 1.878, 0.625, 4.773], ["Co", 3.755, 4.593, 5.214], ["Co", 7.514, 4.594, 5.208], ["Si", 7.508, 2.327, 5.586], ["Si", 3.764, 2.323, 5.593], ["Si", 1.873, 4.035, 6.408], ["Si", 5.639, 4.033, 6.413], ["Co", 1.875, 1.745, 6.778], ["Co", 5.637, 1.75, 6.817], ["Si", 3.754, 5.727, 7.192], ["Si", 7.519, 5.717, 7.192], ["Si", 7.523, 1.201, 7.983], ["Si", 3.749, 1.184, 7.982], ["Co", 5.654, 5.168, 8.476], ["Co", 1.86, 5.169, 8.484], ["Si", 1.865, 2.863, 8.711], ["Si", 5.649, 2.882, 8.76], ["Si", 3.804, 4.526, 9.473], ["Si", 7.478, 4.612, 9.666], ["Co", 3.732, 2.288, 10.05], ["Co", 7.545, 2.376, 10.074], ["Si", 7.392, 0.112, 10.405], ["Si", 5.702, 6.203, 10.507], ["Co", 1.987, 4.099, 10.843], ["Si", 1.865, 1.588, 11.008], ["Si", 5.64, 1.755, 11.043], ["Co", 7.588, 5.694, 12.079], ["Al", 3.678, 5.472, 12.108], ["Si", 7.642, 3.336, 12.206], ["Si", 3.592, 2.994, 12.244], ["Si", 5.657, 1.551, 13.282], ["Si", 1.856, 1.467, 13.326], ["Si", 5.747, 6.04, 13.719], ["Si", 9.319, 6.146, 13.817], ["Co", 7.531, 2.224, 14.236], ["Co", 3.747, 2.077, 14.28], ["Si", 7.545, 4.444, 14.585], ["Si", 3.786, 4.331, 14.665], ["Si", 5.648, 2.712, 15.523], ["Si", 1.885, 2.727, 15.533], ["Co", 5.661, 4.99, 15.732], ["Co", 1.906, 5.016, 15.744], ["Si", 7.544, 1.043, 16.273], ["Si", 3.771, 0.999, 16.309], ["Si", 7.535, 5.552, 17.037], ["Si", 3.783, 5.559, 17.039], ["Co", 5.66, 1.576, 17.466], ["Co", 1.897, 1.59, 17.482], ["Si", 1.902, 3.877, 17.827], ["Si", 5.659, 3.867, 17.825], ["Si", 7.532, 2.16, 18.67], ["Si", 3.783, 2.16, 18.67], ["Co", 3.783, 4.43, 19.032], ["Co", 7.538, 4.428, 19.03], ["Si", 5.66, 0.457, 19.471], ["Si", 1.898, 0.459, 19.474], ["Si", 5.661, 4.996, 20.251], ["Si", 1.901, 4.996, 20.249], ["Co", 7.537, 1.027, 20.667], ["Co", 3.78, 1.026, 20.664], ["Si", 3.779, 3.299, 21.054], ["Si", 7.54, 3.3, 21.053]], "upper_crystal": {"fills_the_heights_above_A": 21.458, "vectors_A": [[3.7587, 0.0, 0.0], [-1.8793, 6.233, 0.0], [-1.8793, 2.8332, 1.6027]], "atoms_A": [["Co", 7.538, 5.568, 12.644], ["Si", 7.538, 4.434, 14.647], ["Si", 7.538, 2.168, 18.654]]}}, "run_times": ["r²SCAN relaxation between two leads, in our DFT code (121 atoms): 16 s on one H200.", "r²SCAN relaxation of a bicrystal and its third vector, in our DFT code, 2 runs (90 to 180 atoms): 57 to 87 s each on 32 vCPUs (AMD EPYC).", "r²SCAN relaxation of a bicrystal and its third vector, in our DFT code, 2 runs (90 to 180 atoms): 11 to 14 s each on one H200.", "r²SCAN relaxation between two leads, in our DFT code, 2 runs (121 to 242 atoms): 299 to 464 s each on 32 vCPUs (AMD EPYC, Intel Xeon).", "r²SCAN transmission in our DFT code, 2 runs (181 to 362 atoms): 127 to 351 s each on one H100.", "PBEsol transmission in our DFT code, 2 runs (181 to 362 atoms): 104 to 290 s each on one H100.", "LAK transmission in our DFT code, 2 runs (181 to 362 atoms): 129 to 424 s each on one H100.", "r²SCAN transmission in our DFT code (181 atoms): 1,387 s on 32 vCPUs (AMD EPYC).", "PBEsol transmission in our DFT code (181 atoms): 5,811 s on 32 vCPUs (Intel Xeon).", "LAK transmission in our DFT code (181 atoms): 3,809 s on 32 vCPUs (AMD EPYC)."]}